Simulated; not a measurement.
{"formula": "K2In2B2P4O16(OH)2", "space_group": "P-1", "property": "electronic permittivity and Born charges", "method": {"name": "HSE06 perturbation theory, with the ions held, on the structure from r²SCAN", "program": "dft", "known_error": "In our tests of HSE06 on 19 crystals without moments, the electronic permittivity was typically 2% from the measured one, and at worst 35% too low, but no tested crystal was molecular or hydrogen-bonded."}, "notes": ["The indices and the reflectance, at normal incidence, hold well below the gap and above the vibrations, and the polarisability is by Clausius and Mossotti's relation. A single permittivity is a mean over directions, and the single index and the reflectance follow from the mean electronic permittivity. The principal indices are listed lowest first, and the birefringence is their spread.", "Tensors have x along a and y in the plane of a and b, and a Born tensor is that of the atom at its site's listed position, with a row for each direction of the field. An element's sites are numbered in the structure's order.", "The structure's stability wasn't tested in HSE06.", "The remaining notes are on the crystal's structure and ground state.", "The gap in r²SCAN is typically 20 to 30% too narrow, by our tests."], "structure": {"cell": {"a": 5.273, "b": 8.216, "c": 8.475, "alpha": 88.57, "beta": 79.77, "gamma": 87.03}, "sites": [["K", "2i", 0.2207, 0.3252, 0.1127], ["In", "2i", 0.2245, 0.8071, 0.2001], ["H", "2i", 0.0686, 0.8648, 0.5227], ["B", "2i", 0.3927, 0.7347, 0.5572], ["P", "2i", 0.282, 0.9332, 0.8118], ["P", "2i", 0.3058, 0.4254, 0.6981], ["O", "2i", 0.0229, 0.9785, 0.7578], ["O", "2i", 0.0583, 0.3699, 0.7996], ["O", "2i", 0.2392, 0.8058, 0.9481], ["O", "2i", 0.2205, 0.8157, 0.4569], ["O", "2i", 0.2449, 0.6045, 0.6496], ["O", "2i", 0.3689, 0.3239, 0.5423], ["O", "2i", 0.4129, 0.0811, 0.8557], ["O", "2i", 0.4694, 0.5853, 0.2108], ["O", "2i", 0.4669, 0.849, 0.6682]], "relaxed_in": "r²SCAN", "starting_structure": "a calculated one from the Materials Project"}, "values": {"electronic_permittivity": 2.52, "refractive_index": 1.59, "principal_refractive_indices": [1.58, 1.59, 1.596], "birefringence": 0.016, "reflectance_below_the_gap": 0.052, "electronic_polarisability_Å3_per_formula_unit": 29.0, "electronic_permittivity_tensor": [[2.52, -0.02, 0], [-0.02, 2.52, -0.01], [0, -0.01, 2.53]], "born_charges_e": [{"site": "K", "mean": 1.23, "tensor": [[1.25, 0.02, 0], [0.01, 1.24, 0.13], [0, 0.1, 1.2]]}, {"site": "In", "mean": 3.45, "tensor": [[3.78, -0.13, 0.03], [0.09, 3.22, -0.32], [0.12, -0.33, 3.35]]}, {"site": "H", "mean": 0.49, "tensor": [[0.43, 0, 0.06], [-0.02, 0.49, 0.11], [-0.02, 0.13, 0.55]]}, {"site": "B", "mean": 2.61, "tensor": [[2.04, -0.26, -0.04], [0.15, 2.87, 0.02], [-0.04, 0.24, 2.92]]}, {"site": "P1", "mean": 3.48, "tensor": [[3.42, 0.41, 0.42], [-0.3, 3.49, 0.29], [-0.19, -0.36, 3.55]]}, {"site": "P2", "mean": 3.55, "tensor": [[3.58, -0.02, -0.49], [-0.22, 3.67, -0.58], [-0.03, -0.06, 3.39]]}, {"site": "O1", "mean": -1.71, "tensor": [[-2.27, 0.52, -0.29], [0.65, -1.57, -0.01], [-0.21, 0.03, -1.28]]}, {"site": "O2", "mean": -1.69, "tensor": [[-2.21, -0.54, 0.56], [-0.56, -1.5, 0.32], [0.49, 0.23, -1.35]]}, {"site": "O3", "mean": -1.72, "tensor": [[-1.21, -0.04, -0.1], [-0.01, -1.5, 0.41], [-0.02, 0.73, -2.44]]}, {"site": "O4", "mean": -1.36, "tensor": [[-1.24, 0.3, -0.4], [0.32, -1.12, 0.2], [-0.41, 0.14, -1.71]]}, {"site": "O5", "mean": -1.73, "tensor": [[-1.09, -0.03, 0.19], [-0.09, -2.75, 0.77], [0.22, 0.57, -1.36]]}, {"site": "O6", "mean": -1.6, "tensor": [[-1.31, 0.3, 0.56], [0.25, -1.37, -0.5], [0.54, -0.67, -2.13]]}, {"site": "O7", "mean": -1.65, "tensor": [[-1.9, -0.83, -0.12], [-0.7, -1.9, -0.11], [-0.04, 0.01, -1.14]]}, {"site": "O8", "mean": -1.64, "tensor": [[-2.06, 0.29, -0.4], [0.4, -1.49, 0.2], [-0.49, 0.1, -1.37]]}, {"site": "O9", "mean": -1.71, "tensor": [[-1.19, 0.02, 0.01], [0.03, -1.76, -0.92], [0.08, -0.85, -2.18]]}]}, "ground_state": {"method": "r²SCAN", "program": "dft", "energy_above_hull_meV_per_atom": 0, "magnetic_order": "none"}, "run_times": {"this_property": ["HSE06 single point (30 atoms, 8 k-points): 12 s on 16 vCPUs (AMD EPYC).", "HSE06 DFPT permittivity and Born charges with their ground state (30 atoms, 8 k-points, further k-points of its own for the field's response): 80 s on 16 vCPUs (AMD EPYC).", "Together these used 25 vCPU-minutes."]}}